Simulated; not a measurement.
{"formula": "Ra2VS4", "space_group": "P2_1/m", "property": "band gap", "method": {"name": "HSE06, without phonons or spin–orbit coupling, but for the values that name the coupling", "program": "dft", "known_error": "In our tests on 44 magnetic insulators of 3d metals, HSE06 missed the measured gap, mostly an edge of absorption, by 0.7 eV on average, and was usually too wide."}, "notes": ["Whether the gap is direct is judged in the zone of the magnetic cell, which is twice as large as the crystal's primitive cell and folds its bands.", "HSE06 can open a false gap in a magnetic chalcogenide, pnictide or intermetallic compound of V, Cr, Fe, Co or Ni that is really a metal, or make a real gap far too wide: in one of our tests three times the measured one.", "That is with the moments along c, and is only an estimate, since a magnet's band edges may be other states in the two methods.", "The remaining notes are on the crystal's structure and ground state.", "Nearly all the compounds of Ra from which the hull is built are copies of like elements' compounds, so a missing competing phase is likelier than usual.", "r²SCAN+rVV10 can choose the wrong magnetic order, or give one to a crystal that really has none."], "structure": {"cell": {"a": 6.748, "b": 6.761, "c": 9.306, "beta": 109.95}, "sites": [["Ra", "2e", 0.1792, 0.25, 0.4099], ["Ra", "2e", 0.2963, 0.25, 0.9681], ["V", "2e", 0.6906, 0.25, 0.7786], ["S", "2e", 0.8464, 0.25, 0.033], ["S", "2e", 0.9138, 0.25, 0.6509], ["S", "4f", 0.524, 0.0027, 0.285]], "relaxed_in": "r²SCAN+rVV10", "starting_structure": "a guess, made by putting other elements into another crystal's structure, with its cell estimated from like compounds, by learned potentials and a fit to DFT's volumes"}, "values": {"band_gap_eV": 1.9, "gap_type": "indirect, but nearly direct", "least_direct_gap_eV": 1.92, "band_gap_with_spin_orbit_eV": 1.9, "sizes_of_the_largest_moments_within_atomic_spheres_μB": {"V": 0.89}}, "ground_state": {"method": "r²SCAN+rVV10", "program": "dft", "energy_above_hull_meV_per_atom": 0, "band_gap_eV": 0.36, "band_gap_with_spin_orbit_eV": 0.36, "magnetic_order": "antiferromagnetic"}, "notes_on_the_results": {"notes": ["Spin–orbit coupling doesn't change the gap in r²SCAN+rVV10 on this structure, and so is taken not to change HSE06's."]}, "run_times": {"this_property": ["HSE06 single point with band energies (28 atoms, 9 k-points, bands at 2 k-points, spin-polarised): 1.7 min on 32 vCPUs (Intel Xeon)."]}}